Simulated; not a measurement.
{"formula": "Y5Tc2O12", "space_group": "C2/m", "property": "magnetic ordering temperature, exchange couplings and magnons", "method": {"name": "r²SCAN linear response, with a classical Monte Carlo", "program": "The DFT code and UppASD 6.0.2"}, "notes": ["These values belong to the calculated collinear order, which may well not be the real one, and another order would have others.", "The spins are turned slightly, with all the electrons free to relax, and the energy is mapped on E = −Σ J e·e over pairs of unit vectors, so a positive J favours parallel spins.", "The model leaves out anisotropy, which can hold a collinear order against a small gain.", "The Curie–Weiss temperature is much rougher than an ordering temperature, and can have the wrong sign where couplings compete.", "A coupling's neighbours are the number of such pairs that an atom of its first site has, on average.", "With the same couplings, quantum spins S would have mean-field and Curie–Weiss temperatures (S + 1)/S times as large as these classical ones.", "An element's sites are numbered as they come in the structure.", "The remaining notes are on the crystal's structure and ground state.", "r²SCAN can choose the wrong magnetic order, or give one to a crystal that really has none."], "caution": "The crystal's structure or ground state is in some doubt; see the notes after the results.", "structure": {"cell": {"a": 12.355, "b": 5.666, "c": 7.435, "beta": 107.78}, "sites": [["Y", "2a", 0, 0, 0], ["Y", "4i", 0.304, 0, 0.1417], ["Y", "4i", 0.3133, 0, 0.6728], ["Tc", "4h", 0, 0.2212, 0.5], ["O", "4i", 0.0004, 0, 0.2984], ["O", "4i", 0.4989, 0, 0.3227], ["O", "8j", 0.1539, 0.2516, 0.0744], ["O", "8j", 0.164, 0.2521, 0.583]], "relaxed_in": "r²SCAN", "starting_structure": "a calculated one from the Open Quantum Materials Database"}, "values": {"neel_temperature_K": null, "mean_field_temperature_K": 447, "curie_weiss_temperature_K": -139, "model_keeps_the_order": false, "magnon_bandwidth_meV": null, "mean_spins_with_what_they_induce_μB": {"Tc": 1.61}, "chief_couplings": [{"pair": "Tc–Tc", "distance_Å": 2.51, "neighbours": 1, "spins": "opposed", "J_meV": -86.4}, {"pair": "Tc–Tc", "distance_Å": 3.16, "neighbours": 1, "spins": "parallel", "J_meV": 44.7}, {"pair": "Tc–Tc", "distance_Å": 5.67, "neighbours": 2, "spins": "opposed", "J_meV": 8.7}, {"pair": "Tc–Tc", "distance_Å": 6.19, "neighbours": 2, "spins": "half opposed", "J_meV": -1.4}, {"pair": "Tc–Tc", "distance_Å": 6.8, "neighbours": 2, "spins": "parallel", "J_meV": -2.0}, {"pair": "Tc–Tc", "distance_Å": 6.8, "neighbours": 2, "spins": "opposed", "J_meV": -1.3}, {"pair": "Tc–Tc", "distance_Å": 7.43, "neighbours": 2, "spins": "parallel", "J_meV": 0.15}, {"pair": "Tc–Tc", "distance_Å": 8.17, "neighbours": 1, "spins": "parallel", "J_meV": 1.8}, {"pair": "Tc–Tc", "distance_Å": 8.17, "neighbours": 1, "spins": "opposed", "J_meV": -1.5}, {"pair": "Tc–Tc", "distance_Å": 8.17, "neighbours": 1, "spins": "parallel", "J_meV": -1.0}]}, "ground_state": {"method": "r²SCAN", "program": "dft", "energy_above_hull_meV_per_atom": 0, "magnetic_order": "antiferromagnetic"}, "notes_on_the_results": {"notes": ["In this calculation it is an insulator, with a gap of 0.17 eV. That is judged on a k-mesh, between whose points so narrow a gap may close. The moment on O4 (0.11 μB) counts as induced, and not as a spin. Induced moments are by Hirshfeld's partitioning.", "All of one atom's couplings add up to: Tc +115 meV. In such a sum each counts as positive where it favours this order. The model fades them out between 7 and 14 Å, and each sum is of the faded ones, though the chief couplings are given whole. In the model, parallel spins lie 76 meV per spin above this order, with the structure held.", "Cooling periodic samples in UppASD finds nothing that counts as another order, but minimising the model's energy in our own scripts finds a coplanar state, such as a spiral, 0.06 meV per spin below this order. That gain is 0.1% of that state's energy. In that state the Tc–Tc pairs at 6.80 Å that are parallel in this order have a mean cosine of −0.06, and the Tc–Tc pairs at 6.80 Å that are opposed in this order have a mean cosine of −0.06.", "In a classical Monte Carlo (UppASD) a sample that wasn't shaped for the lower state orders at 22 K, against 447 K in mean field. Since that state isn't the collinear order that was calculated, only the mean-field figure, which is nearly the same for both, is given as a value. Its couplings of over a twentieth of the strongest join the spins only into chains. The Monte Carlo's figure then rests on what little holds the order together, and on the shape of the sample that was simulated, so it isn't given as a value. Whether and where the real crystal orders would also depend on quantum fluctuations and on the anisotropy, which is left out.", "The response is on a k-mesh of 60 points, with a smearing of 0.05 eV. The DFT code warned that this smearing is too wide for a gap on that mesh, so the couplings may be far from those at 0 K.", "The remaining notes are on the crystal's structure and ground state.", "Without a U, the gap in r²SCAN of a compound with moments on an open d shell can be several times too narrow."]}, "run_times": {"this_property": ["r²SCAN single point (38 atoms, 32 k-points, spin-polarised, light settings): 20 s on 16 vCPUs (Intel Xeon).", "r²SCAN single point with exchange couplings (38 atoms, 60 k-points, spin-polarised): 7.4 min on 16 vCPUs (Intel Xeon).", "UppASD, classical Heisenberg Monte Carlo temperature scan with the model's ground state and spin waves (4 spins and 190 couplings per cell, supercells of some thousands of spins): 5.4 min on 2 vCPUs (AMD EPYC).", "Together these used 2.3 vCPU-hours."]}}